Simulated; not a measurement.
{"formula": "KNaS", "space_group": "Pnma", "property": "point defect", "of": {"defect": "Ba on K's site"}, "method": {"name": "HSE06 supercell at one k-point, with the atoms held where r²SCAN left them after a search in PBEsol, and corrected for its size", "program": "VASP 6.6.1, with our DFT code for the band gap and the permittivities, and pydefect 0.10.1 for the correction"}, "notes": ["Charges from +1 to −1 were calculated, in a supercell of 48 atoms whose images lie 11.4 Å apart. There, at one mean-value k-point, away from Γ, VASP relaxed ten defect structures with PBEsol, and then, with r²SCAN, the best at each charge that the defect held. A relaxation stops, often at its first step in the second functional, once it is predicted to gain under 4 meV more in the first or 8 meV in the second, and that gain is counted. One that runs out of steps may have up to 50 meV left. The size correction (after Kumagai and Oba) uses a static permittivity of 7.4 to 8.1 by axis.", "Only the nearest neighbours are listed, so longer bonds may be left out.", "The remaining notes are on the crystal's structure and ground state.", "The gap in r²SCAN is typically 20 to 30% too narrow, by our tests."], "caution": "Some of these results are doubtful; see the notes after them.", "structure": {"cell": {"a": 7.783, "b": 4.632, "c": 8.297}, "sites": [["K", "4c", 0.0121, 0.25, 0.1845], ["Na", "4c", 0.146, 0.25, 0.5757], ["S", "4c", 0.282, 0.25, 0.8953]], "relaxed_in": "r²SCAN", "starting_structure": "a calculated one from the Materials Project"}, "values": {"host_band_gap_eV": 3.62, "stable_charges": [1, 0], "further_charges_may_be_stable": true, "transition_levels": [{"charges": "+1/0", "above_valence_band_eV": 3.54, "below_conduction_band_eV": 0.07, "kind": "shallow donor"}]}, "ground_state": {"method": "r²SCAN", "program": "our DFT code", "energy_above_hull_meV_per_atom": 0, "magnetic_order": "none"}, "notes_on_the_results": {"notes": ["VASP then ran HSE06 on two of the defect's structures and on the perfect cell, with the atoms held. Those are the states that were stable in r²SCAN or might become so, and the hybrid hasn't tested any other charge. The valence-band top is the perfect cell's highest level, moved by r²SCAN's step from its k-point to the true top, and the gap of 3.6 eV is HSE06's by our DFT code.", "As the Fermi level rises through the gap, the defect's charge goes from +1 to 0. (+1/0) is shallow: no deeper state of its electron was found, and a hydrogen-like model with a calculated band mass of 0.32 free-electron masses binds it by roughly 0.073 eV. No negative state was found to be stable in the gap.", "Counting from the valence-band top, the study from r²SCAN's energies, in the same gap, has (+1/0) shallow, about 0.073 eV from the conduction-band bottom by a hydrogen-like model.", "At a charge of +1, it has 5 S at 3.14 to 3.25 Å, 6 Na at 3.38 to 3.75 Å and 2 K at 3.94 to 3.97 Å, where K had 5 S at 3.19 to 3.32 Å, 6 Na at 3.29 to 3.64 Å and 2 K at 3.84 Å.", "In HSE06 some of the charge is in a band at a charge of 0, so that state is left out.", "At a charge of −1 the extra electrons spread widely from each of the search's usual starting structures that settled in PBEsol, whose conduction band lies too low. So four distorted starting structures were relaxed again at a k-point where that band lies 0.77 eV higher. None gave a settled structure with those electrons localised in the gap. A DX centre isn't ruled out.", "These further numbers aren't settled. A state at a charge of 0 isn't counted, since some of the charge is in a band. If it is counted, then by HSE06's own states, at +1 and 0, (+1/0) lies 0.27 eV inside the conduction band. The energy of so spread an electron depends on the cell. At its one k-point, the perfect crystal's lowest empty level lies 0.65 eV above the conduction-band bottom, and the electron gains up to 0.11 eV by exchange with itself.", "A shallow level's depth isn't the hybrid's own, since the model takes its mass and permittivity from the study in r²SCAN. HSE06 often makes so wide a gap too narrow, by a few tenths of an eV or, in the widest, by over 2 eV, so levels may lie further from one edge or both than is given, and one just inside the true gap may be missed."], "on_the_method": {"known_error": "Twenty donors' levels were 0.13 eV from measured ones on average, but the eight deeper than 0.1 eV were 0.3 off and the worst 1.2."}}, "run_times": {"this_property": ["Our DFT code, r²SCAN single point (12 atoms, 45 k-points): 6 s on 4 vCPUs (Intel Xeon Platinum 8488C).", "Our DFT code, HSE06 single point (12 atoms, 16 k-points): 25 s on 16 vCPUs (Intel Xeon).", "Our DFT code, r²SCAN single point with band energies (12 atoms, 72 k-points, bands at 4 k-points): 12 s on 4 vCPUs (Intel Xeon).", "Our DFT code, r²SCAN DFPT Γ-point phonons, permittivity and Born charges with their ground state (12 atoms, 45 k-points, further k-points of its own for the field's response): 42 s on 4 vCPUs (AMD EPYC 9R45).", "pydefect, finite-size charge corrections, 10 runs: 2 to 3 s each on 4 vCPUs (AMD EPYC), summing to 24 s.", "Its runs, timed or not, include those on the perfect crystal, and the semilocal search for the defect's structures."]}}